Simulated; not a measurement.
{"what": "The least recoil energy that knocks As off a surface, as in sputtering and in the ion step of plasma atomic layer etching", "surface": "bare GaAs(110)", "kick": "It's given to the As atom, 50° from the outward normal, towards one azimuth that was drawn at random from those with no atom straight ahead.", "series": "Other records change the material, its ending, the modifier, its coverage, the kicked atoms or the angle.", "method": "Born–Oppenheimer molecular dynamics in plane-wave PAW DFT, with r²SCAN in VASP, a cutoff of 400 eV and no dipole correction. It has a shifted 2×2 mesh, Gaussian smearing of 0.08 eV, whose free energy it follows, and the PAW files As and Ga_d.", "search": "The kicked atoms are given one common velocity, and the rest start still, at 0 K. Velocity Verlet moves them on VASP's forces, with no thermostat and a time step that keeps each move under about 0.1 Å. As bonds stretch, the electrons are solved again from spin-polarised starts, and a lower state is taken. A trial near the threshold then goes back to about where that state became the lower. The energy that it still gains is added to the outward motion of the kicked atoms and their ligands. A trial ends once the leading atom has turned back, or has come clear, with whatever it carries, by 2.5 Å more than the covalent radii's sum and at least 4 Å, or by 0.8 Å less once it's over the whole slab and pulled by under 0.2 eV/Å. One that does neither in 1.6 ps or 700 steps, or that nears the slab's next image, counts as not leaving. One that is clear counts as leaving if it has energy to spare. That is its kinetic energy along the normal, less the binding that remains and the numerical drift of the total energy, of which a hot molecule, or one with atoms that weren't kicked, is charged only its rise's share. The binding comes from the slab and the fragment calculated apart, each neutral and as it stands. Kicks are tried until one that takes it off and one that doesn't lie within 6%. That assumes that a stronger kick never does less, which can fail where the atom runs into others or can take them with it. Where that seemed likely, a weaker kick was tried too.", "limits": "This is one site and one direction, and counts only the first flight. What leaves is taken to be neutral, and the electrons stay in their lowest state that was found. Their total spin is free to change, which a real flight may be too quick for, and would then cost more. There are no vibrations, which would spread the threshold, and no spin–orbit coupling, which would lower it for a heavy open-shell atom. It isn't the ion energy at which sputtering begins, since an ion passes on only part of its energy, and that has to be turned outwards.", "check_against_measurements": "Three thresholds in r²SCAN were checked against electron-beam damage. A threshold's largest part is the energy to free an atom, which was checked by 24 elements' cohesive energies, without zero-point or spin–orbit terms. In r²SCAN those are a mean of 0.36 eV (6%) off, and the differences between elements 0.51 eV (25%), of which 94% have the right sign. The three thresholds meet the marks that were set beforehand, and those differences miss theirs, of 20%. Neither check has a surface of this sort, so it's unchecked.", "slab": "Ga₃₀As₃₀, over 135 Å². The slab was cut from the bulk crystal, with 5 atomic layers and a bare, relaxed back. The lowest 2 are held. Its lattice is r²SCAN+rVV10's, from our DFT code. Its free atoms were relaxed in r²SCAN in VASP, to a largest force of 0.02 eV/Å.", "threshold_in_r²SCAN": {"eV": 9.8, "between_eV": [9.536, 10.06], "found": "as the middle of those two kicks, to within 2.7%", "the_As_leaves_just_above_it_as": "As", "ratio_to_the_frozen_removal_energy": 1.7, "note": "After a kick of 9.536 eV, As turns back, with any bonds to the slab stretched far or broken. It then still has 0.9 eV of sideways motion, and wasn't followed further, so it might bounce off, and a kick under this threshold remove it in the end."}, "the_kicked_atoms": {"about": "In r²SCAN, before the kick. Bonds are judged by distance, up to 1.25 times the covalent radii's sum, but none is counted between a compound's cations, and only one for an H on a non-metal. Bader's charges scatter by about 0.1 e between like atoms.", "kicked_mass_Da": 74.9, "depth_of_the_As_under_the_highest_atom_Å": 0.0, "bonds_to_the_rest_Å": {"As–Ga": [2.42, 2.42, 2.48]}, "in_the_way": "Going straight, a kicked As would pass 2.02 Å from Ga 50. They're 2.42 Å apart at rest, and their covalent radii sum to 2.41. So it probably has to squeeze past, and the threshold may not be a measure of its bonds alone.", "Bader_charges_e": {"the_kicked_As": -0.6, "mean_of_the_atoms_that_hold_it": {"Ga": 0.66}}, "the_slab's_gap_on_these_k_points_eV": 1.73}, "frozen_removal_energy": {"about": "The energy to take the kicked atoms far away with every atom frozen, theirs and the slab's, as single points on the r²SCAN structure. The slab and the free atoms are each neutral, and each the lowest that a few starting spins led to. The other methods start from r²SCAN's electronic states, and only rVV10 has long-range dispersion. Nothing relaxes, so it's more than a desorption energy.", "eV": {"r²SCAN": 5.75, "r²SCAN+rVV10": 5.92, "PBEsol": 5.91, "RPBE": 4.94, "HSE06": 5.7}, "the_methods": "agree that it costs energy", "spread_eV": 0.98, "spread_%_of_r²SCAN's": 17.1, "moments_in_r²SCAN_μB": {"free As": 3, "the slab that is left": 1.0}}, "trials_in_r²SCAN": [{"kick_eV": 7.794, "outcome": "the As turned back", "after_fs": 272, "steps_calculated": 77, "highest_rise_Å": 3.09, "gained_by_changes_of_spin_state_eV": 0.04, "drift_of_the_total_energy_%_of_the_kick": 0.4}, {"kick_eV": 9.536, "outcome": "the As turned back, while still moving fast sideways", "after_fs": 467, "steps_calculated": 127, "highest_rise_Å": 4.46, "gained_by_changes_of_spin_state_eV": 0.03, "drift_of_the_total_energy_%_of_the_kick": 0.1}, {"kick_eV": 10.06, "outcome": "As leaves", "after_fs": 206, "steps_calculated": 81, "highest_rise_Å": 4.44, "kinetic_energy_along_the_normal_eV": 0.64, "binding_that_remains_eV": 0.09, "spare_eV": 0.54, "gained_by_changes_of_spin_state_eV": 0.09, "drift_of_the_total_energy_%_of_the_kick": 0.2}, {"kick_eV": 12.99, "outcome": "As leaves", "after_fs": 117, "steps_calculated": 68, "highest_rise_Å": 3.79, "kinetic_energy_along_the_normal_eV": 2.91, "binding_that_remains_eV": 0.11, "spare_eV": 2.78, "gained_by_changes_of_spin_state_eV": 0.1, "drift_of_the_total_energy_%_of_the_kick": 0.2}], "the_slowest_flight_that_left": {"about": "In r²SCAN, after the kick of 10.06 eV. The rise, the kinetic energy and the pull are along the normal, for the centre of mass of the kicked atoms with any ligands that hung on them, less any that have broken away. Their moment is that within the PAW spheres, which hold only part of it.", "columns": ["fs", "rise_Å", "kinetic_energy_eV", "the_cell's_potential_energy_eV", "pull_back_eV_per_Å", "moment_μB"], "rows": [[15.84, 0.51, 3.95, 1.72, -0.12, 0.0], [32.37, 1.04, 3.93, 3.23, 0.98, 0.0], [48.48, 1.53, 3.25, 4.27, 1.19, 0.7], [65.7, 2.0, 2.61, 4.72, 1.41, 0.82], [86.68, 2.51, 1.94, 4.96, 1.24, 0.95], [112.17, 3.03, 1.36, 5.19, 0.96, 1.09], [139.68, 3.5, 0.98, 5.55, 0.65, 1.18], [175.7, 4.03, 0.73, 5.94, 0.3, 1.24]], "hardest_pull_eV_per_Å": 2.16, "at_a_rise_of_Å": 1.32, "as_As_comes_clear": {"angle_from_the_normal_deg": 60, "kinetic_energy_of_its_sideways_motion_eV": 1.97, "kinetic_energy_of_the_slab_eV": 1.24, "largest_move_of_an_atom_of_the_slab_Å": 1.78}}, "least_energy_of_a_particle_that_could_give_the_kick": {"about": "By the kinematics of one elastic head-on collision, from the r²SCAN threshold. They hold only for one direct hit from behind the atom, as by an electron that has crossed a thin foil, and aren't thresholds for a plasma's ions.", "an_ion_eV": {"He": 50.9, "Ne": 14.7, "Ar": 10.8, "Kr": 9.83, "Xe": 10.6}, "an_electron_keV": 266.0}, "tests_of_the_method": {"The frozen removal energy in r²SCAN on a Γ-centred 3×3 mesh": {"eV": 5.7, "difference_eV": -0.05, "difference_%": -0.9}}, "structure": {"about": "In Å, with atoms counted from 0.", "cell": [[11.98, 0.0, 0.0], [0.0, 11.295, 0.0], [0.0, 0.0, 22.5]], "symbols": ["Ga", "Ga", "Ga", "Ga", "Ga", "Ga", "As", "As", "As", "As", "As", "As", "Ga", "Ga", "Ga", "Ga", "Ga", "Ga", "As", "As", "As", "As", "As", "As", "Ga", "Ga", "Ga", "Ga", "Ga", "Ga", "As", "As", "As", "As", "As", "As", "Ga", "Ga", "Ga", "Ga", "Ga", "Ga", "As", "As", "As", "As", "As", "As", "Ga", "Ga", "Ga", "Ga", "Ga", "Ga", "As", "As", "As", "As", "As", "As"], "positions": [[7.987, 0.396, 2.671], [7.987, 6.044, 2.671], [0.0, 0.397, 2.671], [0.0, 6.044, 2.671], [3.993, 0.396, 2.671], [3.993, 6.044, 2.671], [9.984, 1.584, 2.0], [9.984, 7.231, 2.0], [1.997, 1.584, 2.0], [1.997, 7.231, 2.0], [5.99, 1.583, 2.001], [5.99, 7.231, 2.0], [9.984, 2.787, 4.159], [9.984, 8.434, 4.158], [1.996, 2.787, 4.159], [1.997, 8.434, 4.158], [5.99, 2.787, 4.159], [5.99, 8.434, 4.159], [0.0, 4.211, 4.239], [0.0, 9.858, 4.238], [3.993, 4.21, 4.238], [3.994, 9.858, 4.238], [7.987, 4.21, 4.238], [7.987, 9.858, 4.238], [0.0, 5.648, 6.238], [0.0, 11.295, 6.238], [3.993, 5.647, 6.238], [3.993, 11.295, 6.238], [7.987, 5.648, 6.238], [7.987, 11.295, 6.238], [1.997, 7.088, 6.247], [1.997, 1.441, 6.246], [5.99, 7.089, 6.247], [5.99, 1.441, 6.247], [9.984, 7.088, 6.247], [9.984, 1.441, 6.247], [1.997, 8.445, 8.333], [1.997, 2.798, 8.334], [5.99, 8.445, 8.333], [5.99, 2.798, 8.334], [9.984, 8.446, 8.334], [9.984, 2.798, 8.334], [3.993, 9.867, 8.253], [3.993, 4.22, 8.253], [7.987, 9.867, 8.253], [7.987, 4.219, 8.253], [0.0, 9.867, 8.253], [0.0, 4.22, 8.254], [3.994, 0.4, 9.839], [3.994, 6.048, 9.839], [7.987, 0.4, 9.839], [7.987, 6.047, 9.839], [0.0, 0.4, 9.839], [0.0, 6.048, 9.839], [5.99, 1.592, 10.503], [5.99, 7.24, 10.503], [9.983, 1.593, 10.503], [9.984, 7.24, 10.504], [1.997, 1.592, 10.503], [1.997, 7.24, 10.502]], "held_atoms": [0, 1, 2, 3, 4, 5, 6, 7, 8, 9, 10, 11, 12, 13, 14, 15, 16, 17, 18, 19, 20, 21, 22, 23], "kicked_atoms": [54], "direction_of_the_kick": [0.709, -0.29, 0.643], "moves_of_over_0.2_Å_by_the_end_of_the_trial_at_10.06_eV": {"Ga 28": [-0.05, -0.13, 0.15], "As 42": [0.14, 0.19, 0.21], "As 44": [0.02, 0.21, 0.39], "As 45": [-0.12, -0.2, 0.17], "Ga 48": [0.27, 0.61, -0.48], "Ga 50": [0.83, -0.82, 1.35], "Ga 52": [0.38, 0.03, 0.03], "As 54": [4.39, -2.68, 4.44], "As 56": [0.41, 0.09, 0.04], "As 58": [0.4, 0.09, 0.03]}}, "run_times": ["r²SCAN relaxation in VASP (60 atoms): 1,021 s on 32 vCPUs (AMD EPYC).", "single point in VASP (r²SCAN), 6 runs (59 to 60 atoms): 191 to 1,558 s each on 32 vCPUs (AMD EPYC).", "single points of a free atom or molecule in VASP, in several spin states (r²SCAN) (1 atoms): 26 s on 16 vCPUs (Intel Xeon).", "a leg of a r²SCAN trajectory in VASP, 17 runs (60 atoms): 842 to 6,724 s each on 32 vCPUs (AMD EPYC, Intel Xeon).", "single points in VASP (r²SCAN, r²SCAN+rVV10, PBEsol, RPBE), 2 runs (59 to 60 atoms): 390 to 860 s each on 32 vCPUs (AMD EPYC, Intel Xeon).", "single points of a free atom or molecule in VASP, in several spin states (r²SCAN, r²SCAN+rVV10, PBEsol, RPBE) (1 atoms): 74 s on 16 vCPUs (AMD EPYC).", "r²SCAN single point in VASP, with Bader's charges by critic2 (60 atoms): 197 s on 32 vCPUs (AMD EPYC).", "single points in VASP (r²SCAN, HSE06), 2 runs (59 to 60 atoms): 2,376 to 5,880 s each on 32 vCPUs (AMD EPYC).", "single points of a free atom or molecule in VASP, in several spin states (r²SCAN, HSE06) (1 atoms): 44 s on 16 vCPUs (AMD EPYC)."]}